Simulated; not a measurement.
{"series": "Selective deposition: a molecule's loss from a layer of each inhibitor on amorphous WO₃ with 4.1 OH per nm² (a model of tungsten's native oxide), by heat", "what_changes": "the inhibitor", "about": "These values are gathered from the members' own records, and the series may have further members that aren't given here. A pair of members is compared in the methods that have both. The methods disagree on it if two put it in opposite orders, each by more than any stated margin, and it's otherwise too close to tell if one is within that margin. Signs are counted likewise. A percentage is null where the mean size is within the margin. Agreement between methods doesn't show that they're right.", "quantities": [{"quantity": "the energy of the fastest reaction's top, from the reactants, in eV", "methods_and_checks": ["Each member is the first loss from one small, full layer, of a molecule from its better-held half (or of the nearest pairs, for a disulfide). A molecule's going back as it came is left out of the losses by heat. Which sorts were searched depends on what lies near those molecules, such as a proton of the face's, so a difference between members may be their packings' doing. A lower path, or another reaction altogether, may exist. Plane-wave PAW DFT on slabs in the DFT code. Learned potentials proposed the structures, r²SCAN+rVV10 converged them, and any other method is a single point on those. Energies have no zero-point terms. The fastest of the searched reactions is taken for each member, by transition-state theory at 250 °C and 10 Pa, so its sort can change along the series. No rate can exceed the gas's collisions with a site. A star marks what is bound to the surface, and an amorphous face is one small patch, whose sites may not be typical. A product can fall back until its by-product leaves, or until a further step uses it up, which is assumed to take a second. An H atom that splits off an arriving molecule on a metal is assumed not to return. This method's transition states missed our check against measurements: r²SCAN+rVV10 put 18 of 19, mostly of small molecules on silicon and metals, lower against the gas than experiments do, and was off by 0.38 eV on average (76% of their mean size, or 3.7 decades in a rate at 250 °C), and rev-vdW-DF2 by 0.30 eV (59%). A second check judged r²SCAN+rVV10's mean errors by pass marks that we fixed beforehand. Its measurements are mostly of small molecules, and its desorptions mostly of weakly bound ones, near 200 K. The 55 free-energy barriers to desorption from metals were 22% off, mostly too high, which passes, but is no better than guessing one value for all (rev-vdW-DF2 was 30% off, mostly too low, and misses). Without Au and Ag r²SCAN+rVV10's error is 32%, which would miss. The 31 on bare oxides and graphite were 18% off, which passes (rev-vdW-DF2 was 29% off, and misses). The 20 prefactors of desorption were 1.5 decades off, mostly too high, which only just passes, but is no better than guessing one value for all. The 16 free-energy barriers to a first reaction on metals were 26% off, mostly too low, which misses (rev-vdW-DF2 was 26% off, mostly too low, and misses). The 14 free-energy barriers to a layer's decomposition on metals were 51% off, mostly too high, which misses, and is no better than guessing one value for all (rev-vdW-DF2 was 50% off, and misses). The worst was four times too high, in a perfect layer that left its fragments no free site, and 3 more layers gave no value. The 10 chances that a precursor reacts at a collision were 4.2 decades off, too high in 8, which misses, and is no better than guessing one value for all (rev-vdW-DF2 was 4.0 decades off, too high in 8, and misses). About half of those references are our estimates from the dose that saturates a face, whereas the calculation is for its best site. The 12 chances that H₂ or CH₄ reacts at a collision with a metal were 1.6 decades off, too high in 12, which passes (rev-vdW-DF2 was 1.0 decades off, too high in 10, and passes). The 43 full layers' densities were 27% off, which misses. On metals the outcome was right for 42 of 43 molecules that react on heating, and 18 of 27 that leave whole, which misses. Another 5 of its slowest cases hadn't ended. No rate was checked for a precursor of Mo, Ru or Hf, on a native oxide, or for any precursor on a layer. These are calculated steps on ideal slabs, and no forecast of whether or where a film grows, even where the methods agree. A rule that we built on such steps called 22 of 50 published cases of selective deposition rightly (44%), where always saying “no selectivity” gets 25."], "members": [{"member": "AcOH [acetic acid]", "note": "C₂H₃O₂* + H* → AcOH. One of its bonds parts where no saddle was located, so its saddle is that of another stage. In r²SCAN+rVV10 its products lie 0.68 eV above that top, which can matter more to its rate. D3's coefficients for W switch near these structures, by a step of about 0.13 eV for each such atom, so HSE06-D3(BJ)'s values are less sure. The step C₂H₃O₂* + H* → AcOH uses up a cell's 1 remaining acidic H, so by itself it can take at most 1 of its 5 molecules, and only thins the layer. The layer is crowded, in that its weakest molecule gains 0.4 eV less than a lone one in r²SCAN+rVV10. Any one molecule's loss can relieve that, so a fast loss may only thin the layer.", "r²SCAN+rVV10": 0.8, "rev-vdW-DF2": 0.76, "optB88-vdW": 0.77, "HSE06-D3(BJ)": 0.86, "ωB97M-V": 0.83}, {"member": "BuPO₃H₂ [butylphosphonic acid]", "note": "C₄H₁₀O₃P* + H* → BuPO₃H₂. In r²SCAN+rVV10 its products lie 2.44 eV above that top, which can matter more to its rate. D3's coefficients for W switch near these structures, by a step of about 0.13 eV for each such atom, so HSE06-D3(BJ)'s values are less sure.", "r²SCAN+rVV10": 0.16, "rev-vdW-DF2": 0.15, "optB88-vdW": 0.16, "HSE06-D3(BJ)": 0.2, "ωB97M-V": 0.22}, {"member": "BuSH [butanethiol]", "note": "C₄H₉S* → C₄H₈ + S* + H*. D3's coefficients for W switch near these structures, by a step of about 0.13 eV for each such atom, so HSE06-D3(BJ)'s values are less sure. The layer is crowded, in that its weakest molecule gains 0.5 eV less than a lone one in r²SCAN+rVV10. Any one molecule's loss can relieve that, so a fast loss may only thin the layer.", "r²SCAN+rVV10": 1.79, "rev-vdW-DF2": 1.67, "optB88-vdW": 1.7, "HSE06-D3(BJ)": 2.0, "ωB97M-V": 2.23}, {"member": "EtOH [ethanol]", "note": "C₂H₅O* + H* → EtOH. In r²SCAN+rVV10 its products lie 1.87 eV above that top, which can matter more to its rate. D3's coefficients for W switch near these structures, by a step of about 0.13 eV for each such atom, so HSE06-D3(BJ)'s values are less sure. The step C₂H₅O* + H* → EtOH uses up a cell's 1 remaining acidic H, so by itself it can take at most 1 of its 5 molecules, and only thins the layer. The layer is crowded, in that its weakest molecule gains 0.4 eV less than a lone one in r²SCAN+rVV10. Any one molecule's loss can relieve that, so a fast loss may only thin the layer. ", "r²SCAN+rVV10": 0.28, "rev-vdW-DF2": 0.23, "optB88-vdW": 0.25, "HSE06-D3(BJ)": 0.3, "ωB97M-V": 0.37}, {"member": "Si(nPr)(OMe)₃ [trimethoxy(propyl)silane]", "note": "C₅H₁₃O₃Si* + H* → C₅H₁₄O₃Si. In r²SCAN+rVV10 its products lie 0.54 eV above that top, which can matter more to its rate. D3's coefficients for W switch near these structures, by a step of about 0.13 eV for each such atom, so HSE06-D3(BJ)'s values are less sure. The layer is crowded, in that its weakest molecule gains 0.3 eV less than a lone one in r²SCAN+rVV10. Any one molecule's loss can relieve that, so a fast loss may only thin the layer.", "r²SCAN+rVV10": 2.0, "rev-vdW-DF2": 1.82, "optB88-vdW": 1.87, "HSE06-D3(BJ)": 1.9, "ωB97M-V": 2.14}, {"member": "SiMe₃(NMe₂) [(dimethylamino)trimethylsilane]", "note": "C₃H₉OSi* + H* → C₃H₁₀OSi. The path rises to its products with no saddle. D3's coefficients for W switch near these structures, by a step of about 0.13 eV for each such atom, so HSE06-D3(BJ)'s values are less sure. The step C₃H₉OSi* + H* → C₃H₁₀OSi uses up a cell's 2 remaining acidic H, so by itself it can take at most 2 of its 4 molecules, and only thins the layer. The layer is crowded, in that its weakest molecule gains 0.7 eV less than a lone one in r²SCAN+rVV10. Any one molecule's loss can relieve that, so a fast loss may only thin the layer."}, {"member": "hexyne [3-hexyne]", "note": "C₆H₁₁O* + H* → C₆H₁₂O. In r²SCAN+rVV10 its products lie 0.26 eV above that top, which can matter more to its rate. D3's coefficients for W switch near these structures, by a step of about 0.13 eV for each such atom, so HSE06-D3(BJ)'s values are less sure. The step C₆H₁₁O* + H* → C₆H₁₂O uses up a cell's 2 remaining acidic H, so by itself it can take at most 2 of its 4 molecules, and only thins the layer. The layer is crowded, in that its weakest molecule gains 0.4 eV less than a lone one in r²SCAN+rVV10. Any one molecule's loss can relieve that, so a fast loss may only thin the layer. The C₆H₁₂O that leaves is the enol. The ketone wasn't searched, and may leave sooner.", "r²SCAN+rVV10": 1.87, "rev-vdW-DF2": 1.74, "optB88-vdW": 1.76, "HSE06-D3(BJ)": 1.94}], "agreement": {"margin": 0.03, "all methods": {"on_each_member's_sign": {"agree": 6, "disagree": 0}, "on_each_pair's_order": {"agree": 12, "disagree": 3}}, "rev-vdW-DF2 against r²SCAN+rVV10": {"on_each_member's_sign": {"agree": 6, "disagree": 0}, "on_each_pair's_order": {"agree": 15, "disagree": 0}, "mean_difference": -0.0883, "mean_absolute_difference_as_percent_of_the_mean_size": 7.7, "mean_absolute_difference_in_changes_between_members_as_percent_of_their_mean_size": 8.0}, "optB88-vdW against r²SCAN+rVV10": {"on_each_member's_sign": {"agree": 6, "disagree": 0}, "on_each_pair's_order": {"agree": 15, "disagree": 0}, "mean_difference": -0.065, "mean_absolute_difference_as_percent_of_the_mean_size": 5.7, "mean_absolute_difference_in_changes_between_members_as_percent_of_their_mean_size": 6.4}, "HSE06-D3(BJ) against r²SCAN+rVV10": {"on_each_member's_sign": {"agree": 6, "disagree": 0}, "on_each_pair's_order": {"agree": 12, "disagree": 3}, "mean_difference": 0.05, "mean_absolute_difference_as_percent_of_the_mean_size": 7.2, "mean_absolute_difference_in_changes_between_members_as_percent_of_their_mean_size": 11.5}, "ωB97M-V against r²SCAN+rVV10": {"on_each_member's_sign": {"agree": 5, "disagree": 0}, "on_each_pair's_order": {"agree": 9, "disagree": 1}, "mean_difference": 0.152, "mean_absolute_difference_as_percent_of_the_mean_size": 15.1, "mean_absolute_difference_in_changes_between_members_as_percent_of_their_mean_size": 17.3}}}, {"quantity": "the fastest reaction's effective free-energy barrier G at 250 °C, in eV, such that its rate for a site is (kT/h) exp(−G/kT)", "methods_and_checks": ["Each member is the first loss from one small, full layer, of a molecule from its better-held half (or of the nearest pairs, for a disulfide). A molecule's going back as it came is left out of the losses by heat. Which sorts were searched depends on what lies near those molecules, such as a proton of the face's, so a difference between members may be their packings' doing. A lower path, or another reaction altogether, may exist. Plane-wave PAW DFT on slabs in the DFT code. Learned potentials proposed the structures, r²SCAN+rVV10 converged them, and any other method is a single point on those. Energies have no zero-point terms. The fastest of the searched reactions is taken for each member, by transition-state theory at 250 °C and 10 Pa, so its sort can change along the series. No rate can exceed the gas's collisions with a site. A star marks what is bound to the surface, and an amorphous face is one small patch, whose sites may not be typical. A product can fall back until its by-product leaves, or until a further step uses it up, which is assumed to take a second. An H atom that splits off an arriving molecule on a metal is assumed not to return. This method's transition states missed our check against measurements: r²SCAN+rVV10 put 18 of 19, mostly of small molecules on silicon and metals, lower against the gas than experiments do, and was off by 0.38 eV on average (76% of their mean size, or 3.7 decades in a rate at 250 °C), and rev-vdW-DF2 by 0.30 eV (59%). A second check judged r²SCAN+rVV10's mean errors by pass marks that we fixed beforehand. Its measurements are mostly of small molecules, and its desorptions mostly of weakly bound ones, near 200 K. The 55 free-energy barriers to desorption from metals were 22% off, mostly too high, which passes, but is no better than guessing one value for all (rev-vdW-DF2 was 30% off, mostly too low, and misses). Without Au and Ag r²SCAN+rVV10's error is 32%, which would miss. The 31 on bare oxides and graphite were 18% off, which passes (rev-vdW-DF2 was 29% off, and misses). The 20 prefactors of desorption were 1.5 decades off, mostly too high, which only just passes, but is no better than guessing one value for all. The 16 free-energy barriers to a first reaction on metals were 26% off, mostly too low, which misses (rev-vdW-DF2 was 26% off, mostly too low, and misses). The 14 free-energy barriers to a layer's decomposition on metals were 51% off, mostly too high, which misses, and is no better than guessing one value for all (rev-vdW-DF2 was 50% off, and misses). The worst was four times too high, in a perfect layer that left its fragments no free site, and 3 more layers gave no value. The 10 chances that a precursor reacts at a collision were 4.2 decades off, too high in 8, which misses, and is no better than guessing one value for all (rev-vdW-DF2 was 4.0 decades off, too high in 8, and misses). About half of those references are our estimates from the dose that saturates a face, whereas the calculation is for its best site. The 12 chances that H₂ or CH₄ reacts at a collision with a metal were 1.6 decades off, too high in 12, which passes (rev-vdW-DF2 was 1.0 decades off, too high in 10, and passes). The 43 full layers' densities were 27% off, which misses. On metals the outcome was right for 42 of 43 molecules that react on heating, and 18 of 27 that leave whole, which misses. Another 5 of its slowest cases hadn't ended. No rate was checked for a precursor of Mo, Ru or Hf, on a native oxide, or for any precursor on a layer. These are calculated steps on ideal slabs, and no forecast of whether or where a film grows, even where the methods agree. A rule that we built on such steps called 22 of 50 published cases of selective deposition rightly (44%), where always saying “no selectivity” gets 25."], "members": [{"member": "AcOH [acetic acid]", "note": "C₂H₃O₂* + H* → AcOH. One of its bonds parts where no saddle was located, so its saddle is that of another stage. In r²SCAN+rVV10 its products lie 0.68 eV above that top, which can matter more to its rate. In r²SCAN+rVV10 that rate is 10^3.9 s⁻¹. D3's coefficients for W switch near these structures, by a step of about 0.13 eV for each such atom, so HSE06-D3(BJ)'s values are less sure. The step C₂H₃O₂* + H* → AcOH uses up a cell's 1 remaining acidic H, so by itself it can take at most 1 of its 5 molecules, and only thins the layer. The layer is crowded, in that its weakest molecule gains 0.4 eV less than a lone one in r²SCAN+rVV10. Any one molecule's loss can relieve that, so a fast loss may only thin the layer.", "r²SCAN+rVV10": 0.95, "rev-vdW-DF2": 0.8, "optB88-vdW": 0.91, "HSE06-D3(BJ)": 0.88, "ωB97M-V": 0.98}, {"member": "BuPO₃H₂ [butylphosphonic acid]", "note": "C₄H₁₀O₃P* + H* → BuPO₃H₂. In r²SCAN+rVV10 its products lie 2.44 eV above that top, which can matter more to its rate. In r²SCAN+rVV10 that rate is 10^-3.2 s⁻¹. D3's coefficients for W switch near these structures, by a step of about 0.13 eV for each such atom, so HSE06-D3(BJ)'s values are less sure.", "r²SCAN+rVV10": 1.69, "rev-vdW-DF2": 1.46, "optB88-vdW": 1.75, "HSE06-D3(BJ)": 1.71, "ωB97M-V": 1.75}, {"member": "BuSH [butanethiol]", "note": "C₄H₉S* → C₄H₈ + S* + H*. In r²SCAN+rVV10 that rate is 10^-3.2 s⁻¹. D3's coefficients for W switch near these structures, by a step of about 0.13 eV for each such atom, so HSE06-D3(BJ)'s values are less sure. The layer is crowded, in that its weakest molecule gains 0.5 eV less than a lone one in r²SCAN+rVV10. Any one molecule's loss can relieve that, so a fast loss may only thin the layer.", "r²SCAN+rVV10": 1.69, "rev-vdW-DF2": 1.57, "optB88-vdW": 1.6, "HSE06-D3(BJ)": 1.9, "ωB97M-V": 2.13}, {"member": "EtOH [ethanol]", "note": "C₂H₅O* + H* → EtOH. In r²SCAN+rVV10 its products lie 1.87 eV above that top, which can matter more to its rate. In r²SCAN+rVV10 that rate is 10^-1.3 s⁻¹. D3's coefficients for W switch near these structures, by a step of about 0.13 eV for each such atom, so HSE06-D3(BJ)'s values are less sure. The step C₂H₅O* + H* → EtOH uses up a cell's 1 remaining acidic H, so by itself it can take at most 1 of its 5 molecules, and only thins the layer. The layer is crowded, in that its weakest molecule gains 0.4 eV less than a lone one in r²SCAN+rVV10. Any one molecule's loss can relieve that, so a fast loss may only thin the layer. ", "r²SCAN+rVV10": 1.49, "rev-vdW-DF2": 1.28, "optB88-vdW": 1.5, "HSE06-D3(BJ)": 1.37, "ωB97M-V": 1.54}, {"member": "Si(nPr)(OMe)₃ [trimethoxy(propyl)silane]", "note": "C₅H₁₃O₃Si* + H* → C₅H₁₄O₃Si. In r²SCAN+rVV10 its products lie 0.54 eV above that top, which can matter more to its rate. In r²SCAN+rVV10 that rate is 10^-5.5 s⁻¹. D3's coefficients for W switch near these structures, by a step of about 0.13 eV for each such atom, so HSE06-D3(BJ)'s values are less sure. The layer is crowded, in that its weakest molecule gains 0.3 eV less than a lone one in r²SCAN+rVV10. Any one molecule's loss can relieve that, so a fast loss may only thin the layer.", "r²SCAN+rVV10": 1.92, "rev-vdW-DF2": 1.74, "optB88-vdW": 1.83, "HSE06-D3(BJ)": 1.82, "ωB97M-V": 2.06}, {"member": "SiMe₃(NMe₂) [(dimethylamino)trimethylsilane]", "note": "C₃H₉OSi* + H* → C₃H₁₀OSi. The path rises to its products with no saddle. In r²SCAN+rVV10 that rate is 10^-6.8 s⁻¹. D3's coefficients for W switch near these structures, by a step of about 0.13 eV for each such atom, so HSE06-D3(BJ)'s values are less sure. The step C₃H₉OSi* + H* → C₃H₁₀OSi uses up a cell's 2 remaining acidic H, so by itself it can take at most 2 of its 4 molecules, and only thins the layer. The layer is crowded, in that its weakest molecule gains 0.7 eV less than a lone one in r²SCAN+rVV10. Any one molecule's loss can relieve that, so a fast loss may only thin the layer.", "r²SCAN+rVV10": 2.06, "rev-vdW-DF2": 1.69, "optB88-vdW": 1.99, "HSE06-D3(BJ)": 1.96, "ωB97M-V": 2.15}, {"member": "hexyne [3-hexyne]", "note": "C₆H₁₁O* + H* → C₆H₁₂O. In r²SCAN+rVV10 its products lie 0.26 eV above that top, which can matter more to its rate. In r²SCAN+rVV10 that rate is 10^-4.2 s⁻¹. D3's coefficients for W switch near these structures, by a step of about 0.13 eV for each such atom, so HSE06-D3(BJ)'s values are less sure. The step C₆H₁₁O* + H* → C₆H₁₂O uses up a cell's 2 remaining acidic H, so by itself it can take at most 2 of its 4 molecules, and only thins the layer. The layer is crowded, in that its weakest molecule gains 0.4 eV less than a lone one in r²SCAN+rVV10. Any one molecule's loss can relieve that, so a fast loss may only thin the layer. The C₆H₁₂O that leaves is the enol. The ketone wasn't searched, and may leave sooner.", "r²SCAN+rVV10": 1.79, "rev-vdW-DF2": 1.67, "optB88-vdW": 1.69, "HSE06-D3(BJ)": 1.87}], "agreement": {"margin": 0.05, "all methods": {"on_each_member's_sign": {"agree": 7, "disagree": 0}, "on_each_pair's_order": {"agree": 13, "disagree": 3, "too_close_to_tell": 5}}, "rev-vdW-DF2 against r²SCAN+rVV10": {"on_each_member's_sign": {"agree": 7, "disagree": 0}, "on_each_pair's_order": {"agree": 18, "disagree": 0, "too_close_to_tell": 3}, "mean_difference": -0.197, "mean_absolute_difference_as_percent_of_the_mean_size": 11.9, "mean_absolute_difference_in_changes_between_members_as_percent_of_their_mean_size": 24.0}, "optB88-vdW against r²SCAN+rVV10": {"on_each_member's_sign": {"agree": 7, "disagree": 0}, "on_each_pair's_order": {"agree": 19, "disagree": 1, "too_close_to_tell": 1}, "mean_difference": -0.0457, "mean_absolute_difference_as_percent_of_the_mean_size": 4.0, "mean_absolute_difference_in_changes_between_members_as_percent_of_their_mean_size": 17.0}, "HSE06-D3(BJ) against r²SCAN+rVV10": {"on_each_member's_sign": {"agree": 7, "disagree": 0}, "on_each_pair's_order": {"agree": 17, "disagree": 1, "too_close_to_tell": 3}, "mean_difference": -0.0114, "mean_absolute_difference_as_percent_of_the_mean_size": 6.0, "mean_absolute_difference_in_changes_between_members_as_percent_of_their_mean_size": 34.3}, "ωB97M-V against r²SCAN+rVV10": {"on_each_member's_sign": {"agree": 6, "disagree": 0}, "on_each_pair's_order": {"agree": 12, "disagree": 1, "too_close_to_tell": 2}, "mean_difference": 0.135, "mean_absolute_difference_as_percent_of_the_mean_size": 8.3, "mean_absolute_difference_in_changes_between_members_as_percent_of_their_mean_size": 34.4}}}]}